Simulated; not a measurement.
{"series": "The resistance of the (11-22)[1-100] symmetric tilt boundary in hcp conductors", "what_changes": "the conductor, and with it any crystal structure and the boundary's lowest form, such as which element lies on its plane", "about": "These values are gathered from the members' own records, and the series may have further members that aren't given here. A pair of members is compared in the methods that have both. The methods disagree on it if two put it in opposite orders, each by more than any stated margin, and it's otherwise too close to tell if one is within that margin. Signs are counted likewise. A percentage is null where the mean size is within the margin. Agreement between methods doesn't show that they're right.", "quantities": [{"quantity": "the specific resistance at 300 K, in fΩ m²", "methods_and_checks": [{"for": ["Co (hcp)"], "about": "The resistance leaves out the perfect crystals' ballistic one. In a magnet each spin's resistance is found alone, and the two are combined in parallel. This method missed its lab check. As a share of what measured polycrystals show for each boundary crossed, which is itself uncertain by up to twofold, the median resistance of clean coincidence boundaries was about 90% in Al, 20% in Cu and 20% in Ni. Against less certain measurements it was about 50% in Au and 80% in Mo. Aluminium's coherent twin resisted 9 times as much as in its one measurement, in each of two programs. Earlier studies by this method missed too, as real boundaries in bulk metals resisted more than the calculated ones."}, {"for": ["Hf (hcp)", "Os (hcp)", "Re (hcp)"], "about": "Landauer transmission from plane-wave DFT, in r²SCAN, PBEsol, LAK (the meta-GGA of Lebeda, Aschebrock and Kümmel) and PBEsol+SOC (with spin–orbit coupling), across one flat, ordered boundary that r²SCAN relaxed from potentials' proposals. The resistance leaves out the perfect crystals' ballistic one. This method missed its lab check. As a share of what measured polycrystals show for each boundary crossed, which is itself uncertain by up to twofold, the median resistance of clean coincidence boundaries was about 90% in Al, 20% in Cu and 20% in Ni. Against less certain measurements it was about 50% in Au and 80% in Mo. Aluminium's coherent twin resisted 9 times as much as in its one measurement, in each of two programs. Earlier studies by this method missed too, as real boundaries in bulk metals resisted more than the calculated ones."}, {"for": ["Ru (hcp)", "Zr (hcp)"], "about": "Landauer transmission from plane-wave DFT, in r²SCAN, PBEsol and LAK (the meta-GGA of Lebeda, Aschebrock and Kümmel), across one flat, ordered boundary that r²SCAN relaxed from potentials' proposals. The resistance leaves out the perfect crystals' ballistic one. This method missed its lab check. As a share of what measured polycrystals show for each boundary crossed, which is itself uncertain by up to twofold, the median resistance of clean coincidence boundaries was about 90% in Al, 20% in Cu and 20% in Ni. Against less certain measurements it was about 50% in Au and 80% in Mo. Aluminium's coherent twin resisted 9 times as much as in its one measurement, in each of two programs. Earlier studies by this method missed too, as real boundaries in bulk metals resisted more than the calculated ones."}], "members": [{"member": "Co (hcp)"}, {"member": "Hf (hcp)", "r²SCAN": 3.44, "PBEsol": 3.12, "LAK": 3.66, "PBEsol+SOC": 3.1}, {"member": "Os (hcp)", "r²SCAN": 0.542, "PBEsol": 0.534, "LAK": 0.569, "PBEsol+SOC": 0.547}, {"member": "Re (hcp)", "r²SCAN": 0.853, "PBEsol": 0.807, "LAK": 0.962, "PBEsol+SOC": 0.997}, {"member": "Ru (hcp)", "r²SCAN": 0.392, "PBEsol": 0.393, "LAK": 0.393}, {"member": "Zr (hcp)", "note": "A lower candidate was set aside, since its grains had distorted to their middles or its relaxation hadn't ended.", "r²SCAN": 3.42, "PBEsol": 3.08, "LAK": 3.63}]}]}